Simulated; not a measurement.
{"what": "Modifying a surface, as before an etch: added HCl, on bare anatase TiO₂(101)", "coverage": "6 HCl molecules in the cell, which is 5.2 per nm², or 1 for each (1×1) cell of the unreconstructed face", "series": "The coverage changes, through 1, 2, 3, 4, 6 and 9 in the cell.", "method": "Plane-wave PAW DFT in our DFT code, with a smooth cutoff centred on 570 eV, a Γ-centred 2×2 mesh, a dipole correction, and Gaussian smearing of 0.02 eV, extrapolated to zero. Slabs and gases were relaxed in r²SCAN+rVV10. RPBE, rev-vdW-DF2 and HSE06 are single points on the r²SCAN+rVV10 structures and lattice, and of those only rev-vdW-DF2 has dispersion. The cell keeps the untreated lattice, so a modified layer can be strained. Energies have no zero-point, thermal or spin–orbit terms, and none is a barrier. Each slab's energy had a search for lower electronic states, spin-polarised ones included (a lighter one in HSE06). Each gas is the lowest of a few shapes, in each functional's own lowest spin, which needn't be the measured ground state.", "starting_surface": "Ti₄₈O₉₆, over 116.0 Å². The slab was cut from the bulk crystal, with 4 corrugated layers, of which the lowest is held. Its back is bare and relaxed.", "search": "Basin hopping with short anneals, on the learned potentials PET-MAD-XS and PET-MAD-S (1.6), which have no spin, tried 17,868 structures, with the added atoms on the surface, in its bonds and beneath it. The lowest structures at a neighbouring coverage (after a further search) and with other added elements were also tried here, first on a learned potential. The surface's own atoms could move, but none was added or lost. A structure didn't count if a molecule had come off (but for a hydride that hydrogen bonds hold), if two like added atoms had bonded, if one lay among the held atoms, or if it stood over 6 Å above the starting top. DFT calculated 16 of them and relaxed 4, with PET-MAD-S choosing the optimiser's steps. The lowest in this cell needn't be the real surface's form, nor one that it can reach.", "known_errors": "This surface's values haven't been checked against measurements. On elemental metals, r²SCAN+rVV10 overbound 14 measured adatoms by a mean 12% of their bonds (0.41 eV), and RPBE erred by 5%. Against nine measured enthalpies of reactions among main-group gases, the bare electronic energies were off by a mean 2% (0.16 eV) in r²SCAN+rVV10, 8% in RPBE, 5% in rev-vdW-DF2 and 2% in HSE06. Against four of tungsten's fluorides, which also lack spin–orbit coupling, r²SCAN+rVV10 overbound by a mean 7% (0.9 eV). Removal energies haven't been checked against measurements, and aren't etch rates. They can jump by several eV between coverages, with how well the hole heals. Of about 1,600 whose remaining atoms another calculation also reached, a fifth were over 10% lower with the rest in its lowest known form. RPBE's removal energies can be far below the others'. In one test each on Si, TiN and HfO₂, relaxing the slabs in RPBE at its own volume raised them by 1, 5 and 19% (up to 0.65 eV), which closed under a fifth of that difference. A second search, twice as hard and from another seed, ended over 0.05 eV a cell above or below the first in 3 of 78 plain overlayers, and in 33 of 76 rebuilt layers. Those 33 differed by a median 3% of the mean reaction energy (0.04 eV), and four by over 10%. On the same structures and one k-point, VASP differed from our DFT code by a mean 0.7% in both 173 reaction energies (0.01 eV) and 100 removal energies (0.03 eV).", "lowest_structure_in_r²SCAN+rVV10": "The added atoms lie on the surface, and break none of its back bonds. Still whole: 0 of the 6 HCl.", "reaction_energies_eV (negative is downhill)": [{"reaction": "HCl(g) → HCl(surface, split or whole)", "mean_from_the_starting_surface": {"r²SCAN+rVV10": -1.28, "RPBE": -0.49, "rev-vdW-DF2": -1.07, "HSE06": -0.97}, "methods_on_its_sign": "they agree", "mean_from_4_to_6_in_the_cell": {"r²SCAN+rVV10": -1.38, "RPBE": -0.54, "rev-vdW-DF2": -1.17, "HSE06": -1.02}}], "taking_off_an_atom": {"about": "The energy to take one atom of the surface into the gas, alone or with ligands from within 5 Å. PET-MAD-S ranked up to 12 unlike atoms that have enough within that reach, mostly with only their own and the nearest others, and DFT relaxed what the easiest of those left behind. That had no further search, so each value is an upper bound on its reaction's energy in this cell. A lone atom was taken from a modified site. Bonds and moves are net changes, since a like atom can drop into the hole. Only these products were tried.", "from_this_surface": [{"leaves_as": "H₂O(g)", "its_unpaired_electrons_in_r²SCAN+rVV10": 0, "energy_eV": {"r²SCAN+rVV10": 1.64, "RPBE": 0.74, "rev-vdW-DF2": 1.36, "HSE06": 1.36}, "methods_on_the_sign": "they agree", "bonds_cut": {"Ti–O": 2, "O–H": 1}, "net_bonds_gained_by_the_rest": {"Ti–Cl": 1}, "its_ligands": "It had 1 of its 2 ligands, and took 1 from other atoms.", "atoms_tried": 3, "largest_move_of_the_rest_Å": 2.62}]}, "the_modified_layer": {"about": "All in r²SCAN+rVV10, as means over each group. For the surface's own atoms, two numbers are the values before and after the modification. Bonds are judged by distance. A back bond joins two of the starting surface's atoms, other than H and terminal groups, and counts as broken once it's 25% longer or another atom has gone into it. ICOHP (more negative for a stronger covalent bond, and not a bond energy) and the bond order ICOBI come from our DFT code's own, still provisional projection, and compare only between bonds of the same elements. Bader's charges are left out where their basins are in doubt. Löwdin's depend on the projection, and show only trends.", "added_atoms": [{"atoms": "6 Cl, bonded to 1 Ti", "height_over_those_Å": 2.16, "Bader_charge_e": -0.58, "Löwdin_charge_e": -0.35, "Cl–Ti": {"length_Å": 2.275, "ICOHP_eV": -4.3, "ICOBI": 0.88}}, {"atoms": "6 H, bonded to 1 O", "height_over_those_Å": 0.9, "Bader_charge_e": 0.64, "Löwdin_charge_e": 0.44, "H–O": {"length_Å": 0.966, "ICOHP_eV": -9.22, "ICOBI": 0.76}}], "lowest_and_highest_added_atom_over_the_starting_top_Å": [0.95, 1.55], "mean_distance_to_the_nearest_like_added_atom_Å": {"H": 3.77, "Cl": 3.77}, "the_surface's_atoms": [{"atoms": "6 O, bonded to 1 H of the added atoms", "rise_Å": 0.05, "Bader_charge_e": [-1.04, -1.23], "change_of_Löwdin_charge_e": -0.11, "back_bonds_an_atom": {"before": 2.0, "kept": 2.0}, "kept_back_bonds": {"to": "Ti", "length_Å": [1.829, 1.985], "ICOHP_eV": [-5.92, -3.81], "ICOBI": [0.99, 0.534]}}, {"atoms": "6 Ti, bonded to 1 Cl of the added atoms", "rise_Å": 0.27, "Bader_charge_e": [2.3, 2.33], "change_of_Löwdin_charge_e": -0.04, "back_bonds_an_atom": {"before": 5.0, "kept": 5.0}, "kept_back_bonds": {"to": "O", "length_Å": [1.912, 1.963], "ICOHP_eV": [-4.78, -4.01], "ICOBI": [0.746, 0.584]}}], "broken_back_bonds_in_the_cell": 0}, "levels_eV": {"about": "The edges are the highest filled and lowest empty levels on the mesh, from the vacuum over the top face. The whole slab's are often states of its untreated back, so the upper half's take only levels with a third or more of their weight above about the starting slab's middle, and can jump by 1 eV or more as a level crosses that share. They are a thin slab's, which may be surface states, and aren't the bulk's ionisation energy or electron affinity.", "edges": {"r²SCAN+rVV10": {"before": {"whole_slab": [-7.74, -5.0], "upper_half": [-7.74, -5.0]}, "after": {"whole_slab": [-8.12, -5.75], "upper_half": [-8.12, -5.75]}}, "HSE06": {"before": {"whole_slab": [-8.47, -4.59], "upper_half": [-8.47, -4.59]}, "after": {"whole_slab": [-8.72, -5.42], "upper_half": [-8.72, -5.42]}}}, "rise_of_the_vacuum_level_over_the_held_atoms'_potential": {"r²SCAN+rVV10": 0.81, "RPBE": 0.83, "rev-vdW-DF2": 0.68, "HSE06": 0.89}}, "other_structures": {"others_that_r²SCAN+rVV10_relaxed_to_within_0.01_to_0.2_eV_a_cell": 0, "some_with_other_sites_or_bonds (which needn't be the next lowest)": [{"r²SCAN+rVV10_energy_above_this_one_eV_a_cell": 0.35, "added_atoms": "6 H bonded to 1 O; 5 Cl bonded to 1 Ti; 1 Cl bonded to 2 Ti. Broken bonds of the surface's own: 1."}]}, "structure": {"about": "Relaxed in r²SCAN+rVV10, in Cartesian Å, and without its 102 deepest atoms.", "cell": [[11.325, 0.0, 0.0], [0.0, 10.247, 0.0], [0.0, 0.0, 32.0]], "added": ["Cl 5.66 0.36 16.35", "Cl 9.44 0.36 16.35", "Cl 3.77 5.48 16.35", "Cl 1.89 0.36 16.35", "Cl 7.55 5.48 16.35", "Cl 11.32 5.48 16.35", "H 1.89 3.28 15.76", "H 3.77 8.41 15.76", "H 5.66 3.28 15.76", "H 7.55 8.41 15.76", "H 9.44 3.28 15.76", "H 11.32 8.41 15.76"], "others": ["O 1.89 2.94 14.85", "O 5.66 2.94 14.85", "O 3.77 8.07 14.85", "O 9.44 2.94 14.85", "O 7.55 8.07 14.85", "O 11.32 8.07 14.85", "Ti 5.66 1.07 14.19", "Ti 1.89 1.07 14.19", "Ti 3.77 6.19 14.19", "Ti 7.55 6.19 14.19", "Ti 11.32 6.19 14.19", "Ti 9.44 1.07 14.19", "O 5.66 5.86 13.97", "O 3.77 0.74 13.97", "O 1.89 5.86 13.97", "O 7.55 0.74 13.97", "O 11.32 0.74 13.97", "O 9.44 5.86 13.97", "O 3.77 4.42 13.34", "O 5.66 9.54 13.34", "O 11.32 4.42 13.34", "O 1.89 9.54 13.34", "O 7.55 4.42 13.34", "O 9.44 9.54 13.34", "Ti 9.44 4.04 13.20", "Ti 11.32 9.16 13.20", "Ti 1.89 4.04 13.20", "Ti 5.66 4.04 13.20", "Ti 3.77 9.16 13.20", "Ti 7.55 9.16 13.20", "O 1.89 2.20 12.54", "O 5.66 2.20 12.54", "O 3.77 7.32 12.54", "O 9.44 2.20 12.54", "O 7.55 7.32 12.54", "O 11.32 7.32 12.54", "O 1.89 4.34 11.33", "O 5.66 4.34 11.33", "O 9.44 4.34 11.33", "O 11.32 9.46 11.33", "O 3.77 9.46 11.33", "O 7.55 9.46 11.33"]}, "run_times": ["r²SCAN+rVV10 relaxation of the starting surface in our DFT code, with other functionals' single points (144 atoms): 764 s on 16 vCPUs (AMD EPYC).", "r²SCAN+rVV10 relaxations of a gas in our DFT code, with other functionals' single points, 2 runs (2 to 3 atoms): 291 to 800 s each on 8 vCPUs (AMD EPYC).", "relaxations with the treatment undone, on the learned potential PET-MAD-S (1.6): 48 s on 16 vCPUs (Intel Xeon).", "HSE06 single points in our DFT code, from r²SCAN+rVV10's states (144 atoms): 64 s on one H100.", "basin hopping on the learned potentials PET-MAD-XS and PET-MAD-S (1.6), 3 runs (156 atoms): 7,413 to 8,767 s each on 16 vCPUs (AMD EPYC).", "r²SCAN+rVV10 relaxations of a coverage's candidates in our DFT code, with other functionals' single points (156 atoms): 5,699 s on 16 vCPUs (Intel Xeon).", "relaxations with a learned potential, and not DFT, 2 runs (156 atoms): 2 to 4 s each on one shared H100.", "r²SCAN+rVV10 relaxations of the surfaces that products leave behind, in our DFT code, with other functionals' single points (153 atoms): 1,055 s on 16 vCPUs (AMD EPYC).", "HSE06 single points in our DFT code, from r²SCAN+rVV10's states (156 atoms): 10,779 s on 32 vCPUs (Intel Xeon)."]}